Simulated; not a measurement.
{"formula": "Nb3Ir", "space_group": "Pm-3n", "property": "relaxed structure and ground state", "method": {"name": "PBEsol", "program": "dft", "in_general": "The crystal is relaxed with density functional theory in a plane-wave PAW code, using PBEsol, a GGA functional, with spin. DFT starts from a learned potential's guess (PET-MAD or PET-OMat) where that lies near the starting structure, and from the starting structure too where the guess goes far. A few collinear magnetic orders are tried wherever a moment survives, and the relaxation keeps the starting symmetry unless such an order lowers it. All this is at 0 K, for perfectly ordered crystals, without zero-point energy, spin–orbit coupling, a Hubbard U or long-range dispersion forces."}, "structure": {"cell": {"a": 5.111}, "sites": [["Nb", "6c", 0.25, 0, 0.5], ["Ir", "2a", 0, 0, 0]], "relaxed_in": "PBEsol", "starting_structure": "a measured one from the Crystallography Open Database", "before_relaxation": {"space_group": "Pm-3n", "cell": {"a": 5.131}, "sites": [["Nb", "6c", 0.25, 0, 0.5], ["Ir", "2a", 0, 0, 0]]}}, "values": {"volume_Å3_per_atom": 16.69, "density_g_per_cm3": 11.72, "formation_energy_eV_per_atom": -0.425, "band_gap_eV": 0.0, "magnetic_order": "none"}, "measured": ["Measured at an unlisted temperature: a = 5.131 Å (Geller et al., Journal of the American Chemical Society 77, 1502, 1955; COD 4124664). The relaxed volume is 1.2% smaller."], "notes_on_the_results": {"notes": ["Relaxed Nb₃Ir: space group Pm-3n, 8 atoms in the primitive cell, 16.69 Å³ per atom, 11.72 g/cm³", "Neighbours: Nb has 10 Nb (2 at 2.56 and 8 at 3.13 Å) and 4 Ir at 2.86 Å. Ir has 12 Nb at 2.86 Å [icosahedron].", "Formation energy: −0.425 eV per atom, from bcc Nb (space group Im-3m) and fcc Ir (space group Fm-3m).", "Magnetism: no moments. No lower state came from starting with parallel spins.", "Band gap (PBEsol): none, so it is a metal. The density of states at the Fermi level, averaged over about 0.1 eV, is 0.69 per eV per atom."]}, "run_times": {"this_calculation": ["PBEsol single point, 5 runs (8 atoms): from 5 s (5×5×5 k-mesh, spin-polarised) to 8 s (686 k-points) on 4 vCPUs (Intel Xeon), summing to 33 s.", "PBEsol relaxation (8 atoms, 7×7×7 k-mesh, 5 steps): 10 s on 4 vCPUs (Intel Xeon).", "PBEsol single point with band energies (8 atoms, 500 k-points, bands at 78 k-points): 7 s on 4 vCPUs (AMD EPYC).", "Together these used 3.3 vCPU-minutes."]}}